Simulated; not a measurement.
{"formula": "Tb2Co2I", "space_group": "P6_3/mmc", "property": "orbital make-up of the electronic states", "method": {"name": "r²SCAN, with Löwdin's projections of the states", "program": "our DFT code", "known_error": "In our tests on 61 crystals, our DFT code and VASP agreed within 0.05 eV on a centre and 1 point on a share nine times in ten, but another choice of orbitals often changes a share by 10 to 60% of itself, and typically moves a centre by 0.1 eV, or by 0.3 for an early metal's d and 0.7 for a metal's p."}, "notes": ["Our DFT code projects the states on free atoms' orbitals, made orthogonal by Löwdin's method, and our own script averages over energy, so counts and shares are approximate.", "A shell's centre is the mean energy of the middle 80% of its filled states, over all its element's atoms, and its marks are the means around their 10% and 90% points. Its count includes its share of the bonds, so a formally empty shell has one too.", "Energies are from the Fermi level, and states are counted down to −12 eV, or −17 for Tb 5d and I 5p. A shell may have gaps between its marks, so its centre is a mean and needn't be a level. Weight in a distant band can pull a mark far out, and the centre too.", "Densities of states are of both spins, and are converged to about 5%, except beside narrow peaks and in dips. Those at the Fermi level are averaged over about 0.1 eV, so beside a steep edge they take in its tail.", "The rest of the states lies in shells that aren't named, such as most elements' outer s, or in no orbital, as between the atoms. Most metals' empty p shells aren't projected on, so their neighbours' counts and shares take in part of that weight.", "The d shell of Tb is wide enough to take in part of the neighbours' states, so its weight in the filled states and at the Fermi level can be too high.", "These states are calculated without spin–orbit coupling, which would split I 5p.", "The remaining notes are on the crystal's structure and ground state.", "Tb is calculated as trivalent, with its 4f electrons held in the core, so their moment and levels are left out. Its PAW file is pslibrary's, regenerated with an added f projector that was set by agreement with VASP.", "The ground state's values with spin–orbit coupling are our DFT code's without it, plus the changes that VASP finds in r²SCAN, since our DFT code can't add it with our PAW files that hold 4f electrons in the core.", "r²SCAN can give a metal moments that are too large, or that the real one lacks, and can choose the wrong order."], "caution": "The crystal's structure or ground state is in some doubt; see the notes after the results.", "structure": {"cell": {"a": 3.988, "c": 16.987}, "sites": [["Tb", "4e", 0, 0, 0.105], ["Co", "4f", "1/3", "2/3", 0.5041], ["I", "2c", "1/3", "2/3", 0.25]], "relaxed_in": "r²SCAN", "starting_structure": "a calculated one from the Materials Project"}, "values": {"filled_shells": {"Tb 5d": {"electrons_per_atom": 2.2, "centre_eV": -2.59, "lower_mark_eV": -5.7, "upper_mark_eV": -0.5}, "Co 3d": {"electrons_per_atom": 7.8, "centre_eV": -2.69, "lower_mark_eV": -4.1, "upper_mark_eV": -1.3}, "I 5p": {"electrons_per_atom": 5.3, "centre_eV": -5.35, "lower_mark_eV": -6.5, "upper_mark_eV": -3.8}}, "states_at_the_fermi_level_per_eV_per_atom": 0.44, "mean_states_per_eV_per_atom_in_ranges_from_the_fermi_level": {"−1.5 to 0 eV": 0.54, "−0.3 to 0 eV": 0.31, "0 to 0.3 eV": 0.89, "0 to 1.5 eV": 1.03}, "shares_at_the_fermi_level_percent": {"Tb 5d": 51, "Co 3d": 30, "I 5p": 1, "the rest": 17}, "states_at_the_fermi_level_per_eV_per_atom_of_its_element": {"Tb 5d": 0.56, "Co 3d": 0.33, "I 5p": 0.03}}, "ground_state": {"method": "r²SCAN", "program": "our DFT code", "energy_above_hull_meV_per_atom": 0, "magnetic_order_without_4f_moments": "ferromagnetic", "kind_of_order_is_decided_in_this_method": false}, "notes_on_the_results": {"notes": ["Within 1.5 eV of the Fermi level the density of states, per eV and atom and averaged over about 0.1 eV, is highest (1.53) at +1.20 eV. It stays above half of that from +0.12 to +1.43 eV. Within 1.5 eV of the Fermi level it is lowest (0.27) at −0.20 eV.", "The remaining notes are on the crystal's structure and ground state.", "The magnetic order is undecided, since the lowest states are too close to rank with confidence."]}, "run_times": {"this_property": ["Our DFT code, r²SCAN single point with density of states (10 atoms, 300 k-points, 1,444-point k-mesh for the density of states, spin-polarised): 45 s on 16 vCPUs (AMD EPYC)."]}}